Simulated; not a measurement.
{"formula": "CaAgAs", "space_group": "Pnma", "property": "electric field gradients and quadrupole couplings", "method": {"name": "r²SCAN", "program": "dft", "known_error": "In our tests on 74 crystals, 83 quadrupole couplings of various elements lay typically 10% from the measured ones, and within 25% four times in five, though small ones can be far off."}, "notes": ["The gradients are for atoms at rest. Vzz is the tensor's principal value of largest size. A coupling is the size of eQVzz/h, for the isotope's tabulated quadrupole moment Q (Stone, IAEA, INDC(NDS)-0833, 2021)."], "caution": "The crystal's structure or ground state is in some doubt; see the notes after the results.", "structure": {"cell": {"a": 7.294, "b": 4.285, "c": 8.241}, "sites": [["Ca", "4c", 0.0339, 0.25, 0.1838], ["Ag", "4c", 0.1341, 0.25, 0.558], ["As", "4c", 0.2496, 0.25, 0.8752]], "relaxed_in": "r²SCAN", "starting_structure": "a calculated one from the Open Quantum Materials Database"}, "values": {"sites": {"Ca": {"Vzz_1e21_V_per_m2": 0.79, "asymmetry": 0.18, "isotope": "43Ca", "quadrupole_coupling_size_MHz": 0.783, "highest_NQR_line_MHz": 0.167}, "Ag": {"Vzz_1e21_V_per_m2": -2.1, "asymmetry": 0.67}, "As": {"Vzz_1e21_V_per_m2": 12.7, "asymmetry": 0.46, "Vzz_axis": "at 18° to its shortest bond (to Ag)", "isotope": "75As", "quadrupole_coupling_size_MHz": 95.9, "highest_NQR_line_MHz": 49.6}}}, "ground_state": {"method": "r²SCAN", "program": "dft", "energy_above_hull_meV_per_atom": 14, "magnetic_order": "none"}, "notes_on_the_results": {"notes": ["By Löwdin's projections, As's p orbital along the axis of Vzz holds 1.35 electrons, and the two across it 1.47 each on average. These counts move charge from anions to cations, so they compare only between sites with like neighbours, and to about 0.03 electron. In our tests an imbalance of under 0.2 electron followed the gradient poorly.", "The remaining notes are on the crystal's structure and ground state.", "The crystal lies 14 meV per atom above another structure of this formula, a measured one (COD 7209305) in space group P-62m.", "In r²SCAN, a gap as narrow as this crystal's is often half the real one, or less."]}, "run_times": {"this_property": ["r²SCAN single point with electric field gradients (12 atoms, 160 k-points): 18 s on 4 vCPUs (AMD EPYC).", "r²SCAN single point (12 atoms, 160 k-points): 27 s on 4 vCPUs (AMD EPYC).", "Together these used 3.0 vCPU-minutes."]}}